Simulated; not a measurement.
{"material": "amorphous Ti₀.₆Zr₀.₄O₂ on 3C-SiC", "family": "amorphous insulators on silicon, germanium and other cubic channels", "design": {"channel": "3C-SiC", "host": "Ti", "guest": "Zr", "share": 0.4, "nitrogen": 0}, "what": "one periodic stack of amorphous Ti₀.₆Zr₀.₄O₂ and 3C-SiC(001), with two interfaces", "formula": "Ti16Zr11C60O74Si70", "method": "A stack is periodic, with two abrupt interfaces on 3C-SiC(001), and has no native oxide, interlayer, hydrogen or fixed charge. Both of the channel's faces end in Si. The insulator has just enough extra anions to take the electrons of the faces' cut bonds. The insulator was melted and quenched between the faces by the learned potential PET-MAD, with every mass set to 25 u, under restraints that keep the channel whole, its back bonds free of anions, the anions apart and the film unpolarised. Then r²SCAN relaxed it for up to about eight steps at one k-point, with the channel's inner planes held, and lined up the two sides by the potentials at their atoms. The insulator's edges are medians over 6 cells of the glass alone, which PET-MAD quenched and r²SCAN relaxed. They are from PBE0 with 1/ε∞ of exact exchange, in one snapshot of PET-MAD's zero-point and 300 K vibrations. The channel's edges are HSE06's at r²SCAN's lattice, with the valence edge raised as spin–orbit coupling raises r²SCAN's. The code is our DFT code, but for the channel's lattice and spin–orbit shift and the glass's ε∞, which are VASP's.", "check_against_measurements": {"summary": "This method failed its check, against internal photoemission from one group on 12 channels and photoemission from seven groups on silicon. Between channels, a change in the insulator's conduction edge over the channel's valence edge was 0.68 eV off (root mean square), where 0.5 was allowed and predicting no change gives 0.70. A change of insulator was 0.69 eV off for electrons, against 0.64, and 0.87 for holes, against 0.92. Without silica, both were about twice as far off as predicting no change. Against internal photoemission, the conduction edges of insulators other than silica lay 0.5 eV too low on silicon, on average, and 0.5 eV too high on germanium. Barriers for holes were 0.7 eV too high on average, and Al₂O₃'s and HfO₂'s on silicon 0.9 to 2.3 eV too high. Nine of the alloy channels weren't compared, SiGe among them. The channel's gap, which the barrier for electrons subtracts, is unchecked, as are the density, the permittivity and the bonds.", "properties": {}}, "caveats": ["The potential feels no long-range field, and it sets where the ions near the interface end up, and so the interface's dipole. Melting eight pairs again in r²SCAN moved their mean barriers by up to 0.7 eV, and the standard errors leave that out.", "A stack has a gap if r²SCAN gives it over 0.3 eV at its one k-point. The others are averaged in, and the mean is unsound if they are the majority.", "By our own rule, a cell is partly crystallised if its cations' strongest Bragg peak is over half a perfect crystal's. Glassy ones have 0.15 to 0.4 of it, and some lie between.", "The hybrid's gaps of these glasses can miss those of real films by about 2 eV either way. Silica's is 9.9 eV against a measured 8.9 (Afanas'ev and Stesmans, 2000)."], "this_stack": {"electron_barrier_ev": 1.199, "hole_barrier_ev": 1.548, "r2scan_gap_at_one_k_point_ev": 2.325}, "mean_of_all_stacks": {"electron_barrier_ev": 1.123, "hole_barrier_ev": 1.625, "percent_with_a_gap": 100.0}, "partly_crystallised": false, "strongest_bragg_peak_of_the_cations": 0.3, "mean_atom_of_the_channel_faces": {"bonds_to_insulator_anions": 2.0, "bonds_to_insulator_cations": 0.0, "bonds_along_the_face": 0.0, "share_with_under_four_bonds": 0.0}, "largest_force_left_ev_angstrom": 0.131, "quench_ps": 14.4, "structure_from_learned_potential": {"lattice_angstrom": [[8.708, 4.354, 0.0], [-4.354, 8.708, 0.0], [0.0, 0.0, 28.9]], "sites_fractional": [["Si", 0.0019, 0.0051, 0.4513], ["Si", 0.2983, 0.0994, 0.4514], ["Si", 0.2107, 0.404, 0.4507], ["Si", 0.4981, 0.5009, 0.4495], ["Si", 0.4361, 0.8015, 0.4564], ["Si", 0.7154, 0.9081, 0.4471], ["Si", 0.5893, 0.1951, 0.4489], ["Si", 0.8759, 0.3161, 0.4619], ["Si", 0.7883, 0.6009, 0.4457], ["Si", 0.0701, 0.6978, 0.4533], ["C", 0.2507, 0.2503, 0.4141], ["C", 0.3521, 0.9437, 0.4179], ["C", 0.4542, 0.6533, 0.4142], ["C", 0.5473, 0.3502, 0.4134], ["C", 0.6502, 0.0519, 0.4116], ["C", 0.7491, 0.7532, 0.4108], ["C", 0.8452, 0.4484, 0.414], ["C", 0.948, 0.1605, 0.4186], ["C", 0.048, 0.8518, 0.4146], ["C", 0.1478, 0.5544, 0.4158], ["Si", 0.0971, 0.2025, 0.3781], ["Si", 0.2015, 0.8972, 0.378], ["Si", 0.2991, 0.604, 0.3775], ["Si", 0.3985, 0.2998, 0.3758], ["Si", 0.4992, 0.9981, 0.3765], ["Si", 0.5995, 0.7011, 0.3749], ["Si", 0.6985, 0.398, 0.3759], ["Si", 0.8026, 0.105, 0.3772], ["Si", 0.9016, 0.8013, 0.3752], ["Si", 0.9989, 0.4984, 0.3771], ["C", 0.15, 0.05, 0.339], ["C", 0.45, 0.15, 0.339], ["C", 0.35, 0.45, 0.339], ["C", 0.65, 0.55, 0.339], ["C", 0.55, 0.85, 0.339], ["C", 0.85, 0.95, 0.339], ["C", 0.75, 0.25, 0.339], ["C", 0.05, 0.35, 0.339], ["C", 0.95, 0.65, 0.339], ["C", 0.25, 0.75, 0.339], ["Si", 0.0, 0.0, 0.3013], ["Si", 0.3, 0.1, 0.3013], ["Si", 0.2, 0.4, 0.3013], ["Si", 0.5, 0.5, 0.3013], ["Si", 0.4, 0.8, 0.3013], ["Si", 0.7, 0.9, 0.3013], ["Si", 0.6, 0.2, 0.3013], ["Si", 0.9, 0.3, 0.3013], ["Si", 0.8, 0.6, 0.3013], ["Si", 0.1, 0.7, 0.3013], ["C", 0.25, 0.25, 0.2637], ["C", 0.35, 0.95, 0.2637], ["C", 0.45, 0.65, 0.2637], ["C", 0.55, 0.35, 0.2637], ["C", 0.65, 0.05, 0.2637], ["C", 0.75, 0.75, 0.2637], ["C", 0.85, 0.45, 0.2637], ["C", 0.95, 0.15, 0.2637], ["C", 0.05, 0.85, 0.2637], ["C", 0.15, 0.55, 0.2637], ["Si", 0.1, 0.2, 0.226], ["Si", 0.2, 0.9, 0.226], ["Si", 0.3, 0.6, 0.226], ["Si", 0.4, 0.3, 0.226], ["Si", 0.5, 1.0, 0.226], ["Si", 0.6, 0.7, 0.226], ["Si", 0.7, 0.4, 0.226], ["Si", 0.8, 0.1, 0.226], ["Si", 0.9, 0.8, 0.226], ["Si", 1.0, 0.5, 0.226], ["C", 0.15, 0.05, 0.1883], ["C", 0.45, 0.15, 0.1883], ["C", 0.35, 0.45, 0.1883], ["C", 0.65, 0.55, 0.1883], ["C", 0.55, 0.85, 0.1883], ["C", 0.85, 0.95, 0.1883], ["C", 0.75, 0.25, 0.1883], ["C", 0.05, 0.35, 0.1883], ["C", 0.95, 0.65, 0.1883], ["C", 0.25, 0.75, 0.1883], ["Si", 0.0, 0.0, 0.1507], ["Si", 0.3, 0.1, 0.1507], ["Si", 0.2, 0.4, 0.1507], ["Si", 0.5, 0.5, 0.1507], ["Si", 0.4, 0.8, 0.1507], ["Si", 0.7, 0.9, 0.1507], ["Si", 0.6, 0.2, 0.1507], ["Si", 0.9, 0.3, 0.1507], ["Si", 0.8, 0.6, 0.1507], ["Si", 0.1, 0.7, 0.1507], ["C", 0.25, 0.25, 0.113], ["C", 0.35, 0.95, 0.113], ["C", 0.45, 0.65, 0.113], ["C", 0.55, 0.35, 0.113], ["C", 0.65, 0.05, 0.113], ["C", 0.75, 0.75, 0.113], ["C", 0.85, 0.45, 0.113], ["C", 0.95, 0.15, 0.113], ["C", 0.05, 0.85, 0.113], ["C", 0.15, 0.55, 0.113], ["Si", 0.1024, 0.1983, 0.0772], ["Si", 0.1989, 0.8959, 0.0749], ["Si", 0.2965, 0.5986, 0.0735], ["Si", 0.4001, 0.2997, 0.0763], ["Si", 0.502, 0.9991, 0.0751], ["Si", 0.6036, 0.7016, 0.0734], ["Si", 0.6998, 0.4023, 0.0761], ["Si", 0.7981, 0.1022, 0.0769], ["Si", 0.8965, 0.7997, 0.0732], ["Si", 0.0015, 0.501, 0.0734], ["C", 0.1524, 0.0492, 0.0397], ["C", 0.4507, 0.1504, 0.0391], ["C", 0.3506, 0.4463, 0.0376], ["C", 0.6515, 0.5485, 0.036], ["C", 0.5556, 0.8528, 0.0339], ["C", 0.8463, 0.957, 0.0384], ["C", 0.7493, 0.2522, 0.0397], ["C", 0.0562, 0.3446, 0.039], ["C", 0.9441, 0.6496, 0.0307], ["C", 0.2428, 0.7468, 0.0328], ["Si", 0.9982, 0.0131, 0.0049], ["Si", 0.3049, 0.0895, 0.0025], ["Si", 0.2097, 0.3748, 0.0004], ["Si", 0.4974, 0.5032, 0.0004], ["Si", 0.4008, 0.7977, 0.9995], ["Si", 0.6998, 0.9343, 0.9957], ["Si", 0.5954, 0.2152, 0.0028], ["Si", 0.9057, 0.2891, 0.0048], ["Si", 0.798, 0.5671, 0.9934], ["Si", 0.0832, 0.7174, 0.9902], ["O", 0.1516, 0.0864, 0.8204], ["O", 0.6974, 0.2539, 0.7741], ["Ti", 0.6245, 0.5978, 0.709], ["O", 0.2196, 0.2453, 0.7186], ["Zr", 0.0065, 0.8433, 0.6732], ["O", 0.7011, 0.0767, 0.7122], ["O", 0.7686, 0.8674, 0.9505], ["O", 0.4766, 0.1935, 0.6023], ["O", 0.5369, 0.9038, 0.6273], ["O", 0.6945, 0.7058, 0.5638], ["O", 0.3513, 0.4244, 0.6457], ["O", 0.0598, 0.0155, 0.7167], ["O", 0.0838, 0.3635, 0.4843], ["O", 0.7759, 0.4678, 0.7197], ["Ti", 0.8218, 0.8623, 0.5783], ["O", 0.1495, 0.0535, 0.4792], ["O", 0.2254, 0.1039, 0.6394], ["O", 0.6406, 0.0801, 0.973], ["Ti", 0.7177, 0.5172, 0.5485], ["O", 0.5631, 0.4728, 0.8682], ["Ti", 0.3986, 0.3456, 0.5897], ["O", 0.7722, 0.7366, 0.8591], ["O", 0.3529, 0.3858, 0.7908], ["Zr", 0.1333, 0.068, 0.5786], ["O", 0.194, 0.8121, 0.6481], ["O", 0.3937, 0.6733, 0.5967], ["Ti", 0.8424, 0.165, 0.6062], ["O", 0.8631, 0.481, 0.5893], ["O", 0.1752, 0.4903, 0.963], ["O", 0.3514, 0.9468, 0.9736], ["O", 0.2459, 0.5409, 0.723], ["Ti", 0.0851, 0.487, 0.903], ["O", 0.6852, 0.5907, 0.6496], ["O", 0.4308, 0.6419, 0.7981], ["O", 0.9978, 0.8969, 0.5659], ["O", 0.9462, 0.2931, 0.7194], ["Ti", 0.7141, 0.0571, 0.7748], ["O", 0.8557, 0.9505, 0.4771], ["O", 0.0432, 0.8826, 0.9729], ["O", 0.7345, 0.5194, 0.8055], ["Ti", 0.0744, 0.1896, 0.6864], ["Zr", 0.1929, 0.6129, 0.7938], ["O", 0.83, 0.8196, 0.6376], ["Zr", 0.2392, 0.6105, 0.6511], ["Zr", 0.4207, 0.0578, 0.6558], ["O", 0.2481, 0.8092, 0.7748], ["Ti", 0.5138, 0.4796, 0.8074], ["O", 0.9931, 0.529, 0.7812], ["O", 0.4676, 0.693, 0.6865], ["O", 0.6467, 0.5533, 0.4773], ["O", 0.9247, 0.2569, 0.8192], ["Zr", 0.852, 0.7039, 0.791], ["O", 0.7272, 0.236, 0.4768], ["Ti", 0.2618, 0.7469, 0.5496], ["O", 0.1959, 0.5493, 0.8586], ["O", 0.3923, 0.7288, 0.5043], ["O", 0.9703, 0.0622, 0.637], ["O", 0.0343, 0.3276, 0.634], ["O", 0.5481, 0.3571, 0.9742], ["O", 0.9762, 0.7715, 0.7373], ["O", 0.2739, 0.9289, 0.559], ["O", 0.2301, 0.2778, 0.5622], ["O", 0.6707, 0.74, 0.7481], ["O", 0.4451, 0.1494, 0.4768], ["O", 0.7431, 0.0349, 0.5791], ["O", 0.5635, 0.9684, 0.7936], ["Ti", 0.8703, 0.3818, 0.7773], ["O", 0.3567, 0.4513, 0.4769], ["O", 0.8661, 0.4213, 0.9739], ["O", 0.5819, 0.8654, 0.4768], ["O", 0.1636, 0.5707, 0.5786], ["O", 0.9605, 0.0136, 0.8868], ["Zr", 0.0485, 0.4023, 0.5584], ["O", 0.8614, 0.4147, 0.5104], ["Zr", 0.8907, 0.4615, 0.6606], ["O", 0.8588, 0.9492, 0.7913], ["O", 0.4478, 0.6491, 0.9736], ["O", 0.9509, 0.1506, 0.9758], ["O", 0.4822, 0.2297, 0.6961], ["O", 0.2582, 0.2293, 0.9748], ["O", 0.9187, 0.6539, 0.4755], ["Zr", 0.0775, 0.9348, 0.7821], ["O", 0.7345, 0.6126, 0.9435], ["O", 0.9649, 0.1965, 0.5572], ["O", 0.5349, 0.4485, 0.7355], ["O", 0.7477, 0.2817, 0.6482], ["Zr", 0.4593, 0.8292, 0.7571], ["O", 0.0279, 0.6134, 0.6641], ["O", 0.9038, 0.4907, 0.8804], ["O", 0.1427, 0.7379, 0.5001], ["Ti", 0.5539, 0.726, 0.6223], ["O", 0.1051, 0.301, 0.8969], ["Ti", 0.7319, 0.5563, 0.8811], ["O", 0.043, 0.6764, 0.9348], ["Ti", 0.0367, 0.1682, 0.8603], ["O", 0.0313, 0.7657, 0.8274], ["O", 0.3912, 0.9627, 0.7144], ["Ti", 0.3472, 0.3766, 0.7259], ["O", 0.5623, 0.4357, 0.5618], ["Zr", 0.9136, 0.8279, 0.9037], ["Ti", 0.6611, 0.2645, 0.7082]]}, "structure_after_r2scan": {"lattice_angstrom": [[8.708, 4.354, 0.0], [-4.354, 8.708, 0.0], [0.0, 0.0, 28.9]], "sites_fractional": [["Si", 0.0021, 0.0038, 0.4518], ["Si", 0.297, 0.0985, 0.4513], ["Si", 0.2213, 0.4062, 0.4528], ["Si", 0.5055, 0.5009, 0.4491], ["Si", 0.4371, 0.8015, 0.4559], ["Si", 0.7155, 0.9074, 0.4481], ["Si", 0.5842, 0.1933, 0.4486], ["Si", 0.8624, 0.309, 0.4602], ["Si", 0.7897, 0.6005, 0.4463], ["Si", 0.0714, 0.6971, 0.4546], ["C", 0.2511, 0.2513, 0.4148], ["C", 0.3523, 0.9433, 0.4178], ["C", 0.4573, 0.6531, 0.4143], ["C", 0.5482, 0.3492, 0.4129], ["C", 0.6499, 0.0508, 0.4122], ["C", 0.7501, 0.753, 0.4116], ["C", 0.8437, 0.4472, 0.4143], ["C", 0.9471, 0.1608, 0.4196], ["C", 0.0484, 0.8507, 0.4152], ["C", 0.1501, 0.5536, 0.4174], ["Si", 0.0977, 0.2038, 0.3786], ["Si", 0.2013, 0.8969, 0.3781], ["Si", 0.3003, 0.6036, 0.3779], ["Si", 0.3984, 0.2999, 0.3758], ["Si", 0.4994, 0.9976, 0.3766], ["Si", 0.601, 0.7017, 0.375], ["Si", 0.6983, 0.3979, 0.3756], ["Si", 0.8013, 0.1043, 0.3773], ["Si", 0.902, 0.8007, 0.3756], ["Si", 0.0, 0.4979, 0.3779], ["C", 0.15, 0.05, 0.339], ["C", 0.45, 0.15, 0.339], ["C", 0.35, 0.45, 0.339], ["C", 0.65, 0.55, 0.339], ["C", 0.55, 0.85, 0.339], ["C", 0.85, 0.95, 0.339], ["C", 0.75, 0.25, 0.339], ["C", 0.05, 0.35, 0.339], ["C", 0.95, 0.65, 0.339], ["C", 0.25, 0.75, 0.339], ["Si", 0.0, 0.0, 0.3013], ["Si", 0.3, 0.1, 0.3013], ["Si", 0.2, 0.4, 0.3013], ["Si", 0.5, 0.5, 0.3013], ["Si", 0.4, 0.8, 0.3013], ["Si", 0.7, 0.9, 0.3013], ["Si", 0.6, 0.2, 0.3013], ["Si", 0.9, 0.3, 0.3013], ["Si", 0.8, 0.6, 0.3013], ["Si", 0.1, 0.7, 0.3013], ["C", 0.25, 0.25, 0.2637], ["C", 0.35, 0.95, 0.2637], ["C", 0.45, 0.65, 0.2637], ["C", 0.55, 0.35, 0.2637], ["C", 0.65, 0.05, 0.2637], ["C", 0.75, 0.75, 0.2637], ["C", 0.85, 0.45, 0.2637], ["C", 0.95, 0.15, 0.2637], ["C", 0.05, 0.85, 0.2637], ["C", 0.15, 0.55, 0.2637], ["Si", 0.1, 0.2, 0.226], ["Si", 0.2, 0.9, 0.226], ["Si", 0.3, 0.6, 0.226], ["Si", 0.4, 0.3, 0.226], ["Si", 0.5, 1.0, 0.226], ["Si", 0.6, 0.7, 0.226], ["Si", 0.7, 0.4, 0.226], ["Si", 0.8, 0.1, 0.226], ["Si", 0.9, 0.8, 0.226], ["Si", 1.0, 0.5, 0.226], ["C", 0.15, 0.05, 0.1883], ["C", 0.45, 0.15, 0.1883], ["C", 0.35, 0.45, 0.1883], ["C", 0.65, 0.55, 0.1883], ["C", 0.55, 0.85, 0.1883], ["C", 0.85, 0.95, 0.1883], ["C", 0.75, 0.25, 0.1883], ["C", 0.05, 0.35, 0.1883], ["C", 0.95, 0.65, 0.1883], ["C", 0.25, 0.75, 0.1883], ["Si", 0.0, 0.0, 0.1507], ["Si", 0.3, 0.1, 0.1507], ["Si", 0.2, 0.4, 0.1507], ["Si", 0.5, 0.5, 0.1507], ["Si", 0.4, 0.8, 0.1507], ["Si", 0.7, 0.9, 0.1507], ["Si", 0.6, 0.2, 0.1507], ["Si", 0.9, 0.3, 0.1507], ["Si", 0.8, 0.6, 0.1507], ["Si", 0.1, 0.7, 0.1507], ["C", 0.25, 0.25, 0.113], ["C", 0.35, 0.95, 0.113], ["C", 0.45, 0.65, 0.113], ["C", 0.55, 0.35, 0.113], ["C", 0.65, 0.05, 0.113], ["C", 0.75, 0.75, 0.113], ["C", 0.85, 0.45, 0.113], ["C", 0.95, 0.15, 0.113], ["C", 0.05, 0.85, 0.113], ["C", 0.15, 0.55, 0.113], ["Si", 0.1027, 0.1978, 0.0771], ["Si", 0.1988, 0.8954, 0.0749], ["Si", 0.2965, 0.5976, 0.0735], ["Si", 0.4004, 0.2986, 0.0762], ["Si", 0.5027, 0.9983, 0.075], ["Si", 0.6036, 0.7008, 0.0734], ["Si", 0.7001, 0.4015, 0.076], ["Si", 0.7981, 0.1011, 0.0767], ["Si", 0.8966, 0.7996, 0.0733], ["Si", 0.0016, 0.5006, 0.0733], ["C", 0.1521, 0.048, 0.04], ["C", 0.451, 0.1491, 0.0394], ["C", 0.3504, 0.445, 0.0378], ["C", 0.6515, 0.5479, 0.0364], ["C", 0.5558, 0.8515, 0.0345], ["C", 0.8465, 0.9558, 0.0385], ["C", 0.7494, 0.2512, 0.04], ["C", 0.0567, 0.3444, 0.0392], ["C", 0.9437, 0.6498, 0.0311], ["C", 0.2423, 0.7455, 0.0332], ["Si", 0.9979, 0.0123, 0.005], ["Si", 0.3052, 0.087, 0.0032], ["Si", 0.211, 0.371, 0.0007], ["Si", 0.4979, 0.5011, 0.0011], ["Si", 0.4011, 0.7963, 0.0004], ["Si", 0.7008, 0.9303, 0.9957], ["Si", 0.5963, 0.2123, 0.0032], ["Si", 0.9056, 0.2888, 0.0055], ["Si", 0.7975, 0.5671, 0.9938], ["Si", 0.0821, 0.7195, 0.9913], ["O", 0.1545, 0.0706, 0.8246], ["O", 0.6716, 0.2663, 0.7791], ["Ti", 0.6394, 0.5916, 0.7108], ["O", 0.2208, 0.2427, 0.7238], ["Zr", 0.0294, 0.8337, 0.6785], ["O", 0.7276, 0.0671, 0.7271], ["O", 0.7676, 0.8577, 0.9514], ["O", 0.4792, 0.1501, 0.6109], ["O", 0.5502, 0.8708, 0.6276], ["O", 0.7168, 0.682, 0.5695], ["O", 0.3677, 0.3979, 0.6482], ["O", 0.078, 0.001, 0.7238], ["O", 0.1196, 0.3682, 0.4936], ["O", 0.8281, 0.5264, 0.7298], ["Ti", 0.8291, 0.8467, 0.5901], ["O", 0.1502, 0.0509, 0.4794], ["O", 0.2258, 0.0839, 0.6479], ["O", 0.6419, 0.0771, 0.9738], ["Ti", 0.7356, 0.4922, 0.5506], ["O", 0.584, 0.4326, 0.8661], ["Ti", 0.4183, 0.3062, 0.5944], ["O", 0.7627, 0.7268, 0.8591], ["O", 0.3783, 0.3754, 0.7865], ["Zr", 0.1405, 0.0555, 0.5861], ["O", 0.2326, 0.806, 0.6597], ["O", 0.4006, 0.6526, 0.5945], ["Ti", 0.8501, 0.1602, 0.6122], ["O", 0.874, 0.451, 0.5923], ["O", 0.1826, 0.4789, 0.9605], ["O", 0.3515, 0.9443, 0.9748], ["O", 0.2687, 0.5229, 0.7205], ["Ti", 0.0976, 0.4819, 0.9021], ["O", 0.7102, 0.5712, 0.6533], ["O", 0.4806, 0.6095, 0.7952], ["O", 0.0084, 0.8744, 0.5808], ["O", 0.9409, 0.2923, 0.7227], ["Ti", 0.7459, 0.0703, 0.7901], ["O", 0.8565, 0.951, 0.4777], ["O", 0.0433, 0.8819, 0.9729], ["O", 0.7577, 0.5101, 0.8087], ["Ti", 0.0767, 0.179, 0.6927], ["Zr", 0.2606, 0.5639, 0.7944], ["O", 0.8386, 0.8124, 0.6496], ["Zr", 0.2609, 0.5991, 0.6518], ["Zr", 0.4109, 0.9953, 0.6608], ["O", 0.2778, 0.7802, 0.7902], ["Ti", 0.5611, 0.4272, 0.8052], ["O", 0.0399, 0.4894, 0.7896], ["O", 0.4815, 0.6555, 0.6799], ["O", 0.6518, 0.5481, 0.4788], ["O", 0.8986, 0.2184, 0.8169], ["Zr", 0.8577, 0.7006, 0.7904], ["O", 0.7175, 0.2355, 0.4787], ["Ti", 0.264, 0.7338, 0.5499], ["O", 0.2226, 0.54, 0.8609], ["O", 0.3897, 0.7303, 0.5037], ["O", 0.9722, 0.0572, 0.6455], ["O", 0.0479, 0.3172, 0.6417], ["O", 0.5485, 0.3548, 0.9753], ["O", 0.0062, 0.7543, 0.7428], ["O", 0.2777, 0.9122, 0.5677], ["O", 0.2445, 0.2549, 0.5699], ["O", 0.6771, 0.7445, 0.7519], ["O", 0.4425, 0.1482, 0.4775], ["O", 0.7566, 0.0232, 0.5872], ["O", 0.5953, 0.9777, 0.8102], ["Ti", 0.8965, 0.3849, 0.7797], ["O", 0.3691, 0.4529, 0.4777], ["O", 0.8667, 0.4213, 0.9751], ["O", 0.5819, 0.8642, 0.4777], ["O", 0.17, 0.5608, 0.5805], ["O", 0.9508, 0.0116, 0.8906], ["Zr", 0.0654, 0.3861, 0.5609], ["O", 0.8767, 0.3958, 0.5105], ["Zr", 0.9046, 0.458, 0.6666], ["O", 0.8754, 0.9369, 0.794], ["O", 0.4484, 0.648, 0.975], ["O", 0.9513, 0.1509, 0.9768], ["O", 0.479, 0.1823, 0.7001], ["O", 0.2583, 0.2252, 0.9754], ["O", 0.9209, 0.6483, 0.4764], ["Zr", 0.1009, 0.9043, 0.7894], ["O", 0.7328, 0.606, 0.9432], ["O", 0.9782, 0.1824, 0.5637], ["O", 0.5646, 0.4226, 0.7246], ["O", 0.7535, 0.2717, 0.656], ["Zr", 0.493, 0.8271, 0.7782], ["O", 0.0472, 0.6106, 0.6638], ["O", 0.913, 0.4936, 0.882], ["O", 0.1379, 0.7409, 0.5027], ["Ti", 0.5649, 0.6928, 0.621], ["O", 0.0963, 0.2953, 0.8926], ["Ti", 0.7387, 0.5467, 0.8815], ["O", 0.048, 0.6714, 0.9366], ["Ti", 0.028, 0.1542, 0.8598], ["O", 0.0176, 0.7656, 0.8368], ["O", 0.4359, 0.9199, 0.723], ["Ti", 0.3659, 0.354, 0.7182], ["O", 0.5839, 0.4068, 0.5676], ["Zr", 0.9147, 0.8172, 0.9027], ["Ti", 0.6539, 0.2314, 0.7117]]}, "definitions": "The barrier for holes is the channel's valence edge less the insulator's, and that for electrons is the insulator's conduction edge less the channel's. By our own rule, the glass's valence edge passes over one filled level for every 20 anions, which in oxides usually puts it 0.2 to 0.7 eV under the highest, and with nitrogen can put it further. Its conduction edge passes over up to as many empty levels that are spread over fewer than ten atoms.", "run_times": ["r²SCAN and HSE06 on the channel's crystal in our DFT code (8 atoms): 9 s on 16 vCPUs (AMD EPYC).", "melt, quench and vibrations of the glass with PET-MAD, 6 runs (105 atoms): 2,243 to 2,755 s each on 4 vCPUs (AMD EPYC).", "r²SCAN relaxation of the glass in our DFT code, 6 runs (105 atoms): 144 to 437 s each on 16 vCPUs (AMD EPYC, Intel Xeon).", "levels of the glass in our DFT code, once with HSE06 and twice with dielectric-dependent PBE0, 6 runs (105 atoms): 324 to 544 s each on 16 vCPUs (AMD EPYC, Intel Xeon).", "melt and quench of the insulator on the channel with PET-MAD, 10 runs (231 atoms): 785 to 1,268 s each on 16 vCPUs (AMD EPYC, Intel Xeon).", "r²SCAN relaxation of the stack in our DFT code, 10 runs (231 atoms): 111 to 194 s each on 16 vCPUs (AMD EPYC, Intel Xeon)."]}